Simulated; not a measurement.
{"formula": "YTiO3", "space_group": "Pnma", "property": "relaxed structure and ground state", "method": {"name": "r²SCAN+D3", "program": "dft", "in_general": "The crystal is relaxed with density functional theory in a plane-wave PAW code, using r²SCAN+D3, with spin. That is r²SCAN, a meta-GGA functional, with the D3(BJ) correction for dispersion forces. DFT starts from a learned potential's guess (PET-MAD or PET-OMat) where that lies near the starting structure, and from the starting structure too where the guess goes far. A few collinear magnetic orders are tried wherever a moment survives, and the relaxation keeps the starting symmetry unless such an order lowers it. All this is at 0 K, for perfectly ordered crystals, without zero-point energy, spin–orbit coupling or a Hubbard U. D3 adds an attraction between pairs of atoms, whose strength goes by their elements and their numbers of neighbours. It is used with Becke–Johnson damping and without its three-body term. D4 has one, but its pair terms differ too, since they depend on charges and have other fitted numbers. In the binding between layers, chains or molecules, that difference outweighed the triples in about half of 38 crystals that we compared. For some elements the pairs' strength can change abruptly with the number of neighbours, which put steps of up to 75 meV per atom in the energies of their measured crystals as we scaled the cells. Such steps turned up with Cr, Mn, Fe, Co, Ni, Ge, Mo, Tc, Ru, Pd, In, Sn, W, Re, Tl and Pb, though seldom with some of them."}, "values": {"volume_Å3_per_atom": 11.39, "density_g_per_cm3": 5.39, "formation_energy_eV_per_atom": -3.575, "band_gap_eV": 0.11, "least_direct_gap_eV": 0.28, "magnetic_order": "ferromagnetic", "net_spin_moment_μB_per_formula_unit": 1.0, "largest_atomic_spin_moment_μB": 0.65}, "structure": {"cell": {"a": 5.696, "b": 7.567, "c": 5.285}, "sites": [["Y", "4c", 0.0755, 0.25, 0.4758], ["Ti", "4a", 0, 0, 0], ["O", "4c", 0.4569, 0.25, 0.6227], ["O", "8d", 0.1926, 0.5571, 0.6898]], "relaxed_in": "r²SCAN+D3", "starting_structure": "a measured one from the Crystallography Open Database", "before_relaxation": {"space_group": "Pnma", "cell": {"a": 5.689, "b": 7.609, "c": 5.335}, "sites": [["Y", "4c", 0.0734, 0.25, 0.4789], ["Ti", "4a", 0, 0, 0], ["O", "4c", 0.4575, 0.25, 0.6209], ["O", "8d", 0.1906, 0.5582, 0.6903]]}}, "measured": ["Measured at 293 K: a = 5.689 Å, b = 7.609 Å and c = 5.335 Å (Hester et al., Acta Crystallographica B, 1997; COD 2101923). The relaxed volume is 1.4% smaller. In the measured cell, the relaxed fractional coordinates put every atom within 0.02 Å of its measured place."], "notes_on_the_results": {"notes": ["Relaxed YTiO₃: space group Pnma, 20 atoms in the primitive cell, 11.39 Å³ per atom, 5.39 g/cm³", "Neighbours: Y has 8 O at 2.23 to 2.67 Å [1 more O at 3.23 Å]. Ti has 6 O (2 at 2.01, 2 at 2.02 and 2 at 2.06 Å) [TiO₆ octahedron, angles 86 to 94°]. O1 has 2 Ti at 2.01 Å (140° apart) and 2 Y at 2.23 and 2.31 Å. O2 has 2 Ti at 2.02 and 2.06 Å (144° apart) and 3 Y (1 at 2.29, 1 at 2.48 and 1 at 2.67 Å). The shortest Y–Ti distance is 3.07 Å, Y–Y 3.72 Å and Ti–Ti 3.78 Å.", "Formation energy: −3.575 eV per atom, from hcp Y (space group P6_3/mmc, ferromagnetic in r²SCAN+D3, unlike the real metal; the moments lower it by about 40 meV per atom), ω-Ti (space group P6/mmm; r²SCAN+D3 puts this form 22 meV per atom lower than hcp Ti) and O₂ molecules.", "Magnetism: ferromagnetic, with a net moment of 1.00 μB per formula unit (μ₀M = 0.205 T). The pairs that O bridges at over 140° are Ti–O–Ti at 3.89 Å (144°). The moments within atomic spheres, whose radii are about 0.4 of each atom's shortest bond and so grow with it, are Ti 0.65 μB.", "This is the lowest state found from 18 collinear starts. On the structure relaxed from parallel spins, rougher runs with fewer k-points give the states these energies in meV per Ti, by the share of Ti–Ti pairs that are opposed: parallel, 0; half at 3.78 Å, none at 3.89 Å and none at 5.29 Å, +4.8; all at 3.78 Å, none at 3.89 Å and none at 5.29 Å, +10.5; none at 3.78 Å, half at 3.89 Å and all at 5.29 Å, +18.8; none at 3.78 Å, all at 3.89 Å and none at 5.29 Å, +42. With each relaxed and with the full k-points, the best other state of short period lies 10.3 meV per Ti higher. An order that turns over less often, as with two layers up and two down, or unevenly, as with one spin in four, lies closer to parallel spins, at +5.0 meV per Ti with the full k-points, but isn't counted as the best other state. The list leaves out further states, from +19.5 up.", "Band gap (r²SCAN+D3): 0.11 eV, indirect, from a point near k = (0.42, 0.47, 0) to Γ. Both edges belong to the majority spin. The least direct gap within one spin is 0.28 eV, at a point near k = (0, 0.17, 0). Here k is in the reciprocal axes of the conventional cell."]}, "run_times": {"this_calculation": ["r²SCAN+D3 single point, 5 runs (20 atoms): from 7 s (72 k-points, light settings) to 22 s (36 k-points, spin-polarised) on 4 vCPUs (AMD EPYC), summing to 88 s.", "r²SCAN+D3 single point, 21 runs (spin-polarised): from 13 s (20 atoms, 72 k-points, light settings) to 83 s (40 atoms, 100 k-points) on 16 vCPUs, summing to 10 min.", "r²SCAN+D3 relaxation, 2 runs (20 atoms, spin-polarised): 72 s (200 k-points, 4 steps) and 85 s (180 k-points, 8 steps) on 16 vCPUs (AMD EPYC).", "r²SCAN+D3 single point with band energies, 3 runs (20 atoms, 200 k-points, spin-polarised): from 26 s (bands at 30 k-points) to 73 s (bands at 117 k-points) on 16 vCPUs (Intel Xeon), summing to 2.1 min.", "s-dftd3, D3 dispersion energies at several volumes (20 atoms): 2 s on 4 vCPUs (AMD EPYC).", "Together these used 4.1 vCPU-hours."]}}